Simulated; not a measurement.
{"formula": "Ba3Zn2In3", "space_group": "Cmcm", "property": "optical response and colour of a metal", "method": {"name": "r²SCAN", "program": "dft", "known_error": "In our tests on 21 metals, its reflectance near 633 nm missed the measured one by 4 percentage points in the median, but by 19 to 28 in copper, TiN and AuAl₂, and in an earlier test by 38 in VN."}, "notes": ["The spectrum is that of independent particles, without local fields or spin–orbit coupling. The free electrons' damping isn't calculated, but taken as 0.1 eV. The transitions between bands are smeared by 0.1 eV, and their lifetimes, which would smooth peaks and dips, are left out.", "A reflectance is a flat surface's at normal incidence, and the colour is that of its mirror reflection in daylight. They and ε are means over polarisations. The film is free-standing and has that mean ε, and the sunlight is AM1.5G. The sphere is far smaller than the wavelength, and a value for a range is a mean over photon energy. The dip is the lowest clear local minimum from 390 to 750 nm, and its place is only rough.", "The lowest plasmon is taken as the first energy at which ε₁ rises through zero with an ε₂ under 2, or under 5 if that zero is sharp. The strongest peak of energy loss can lie far higher. Over 8 eV ε₁ often grazes zero, so the plasmon can be many eV wide, and another zero could have counted. Its energy hasn't been tested against measurement."], "structure": {"cell": {"a": 4.59, "b": 12.812, "c": 17.752}, "sites": [["Ba", "4c", 0, 0.1663, 0.25], ["Ba", "8f", 0, 0.4606, 0.1043], ["Zn", "8f", 0, 0.2439, 0.6125], ["In", "4c", 0, 0.8747, 0.25], ["In", "8f", 0, 0.1782, 0.0355]], "relaxed_in": "r²SCAN", "starting_structure": "a calculated one from the Alexandria database"}, "values": {"unscreened_plasma_energy_of_free_electrons_eV": 2.48, "least_unscreened_plasma_energy_over_polarisations_eV": 1.91, "polarisation_of_plasmon_and_onset": "along a", "lowest_plasmon_eV": 9.44, "interband_onset_eV": null, "reflectance_percent": {"450 nm": 52, "550 nm": 45, "633 nm": 48, "650 nm": 50}, "permittivity_at_633_nm": {"ε1": 0.06, "ε2": 14}, "dip_in_reflectance": {"wavelength_nm": 580, "reflectance_percent": 44}, "interband_ε2": {"0.5 eV": 40, "0.75 eV": 27, "1 eV": 23, "1.25 eV": 21, "1.5 eV": 21, "2 eV": 14, "3 eV": 13, "5 eV": 3.9}, "colour_CIELAB": {"L*": 73, "a*": 2, "b*": -6, "C*": 6}, "sunlight_absorbed_by_an_opaque_piece_percent": 48, "daylight_through_a_10_nm_film_percent": 30, "width_of_hyperbolic_range_eV": 0.0, "absorption_of_a_small_sphere_in_water_um2_per_um3": {"400 to 700 nm": 17, "700 to 1350 nm": 6.4}, "mean_interband_ε2_from_800_to_2500_nm": 25}, "ground_state": {"method": "r²SCAN", "program": "dft", "energy_above_hull_meV_per_atom": 42, "magnetic_order": "none"}, "notes_on_the_results": {"notes": ["The free electrons' plasma energy is 2.48 eV (3.3 along a, 1.9 along b and 2.0 along c). The plasmon is given for light polarised along a, where the crystal conducts best. That polarisation's ε₁ first rises through zero at 1.16 eV, but with an ε₂ of 18 that is too damped to count as a plasmon. The lowest zero that is sharp, or has little loss, is the plasmon at 9.44 eV.", "For light polarised along a, the ε₂ of the transitions between bands is already over 1 at 0.3 eV, the lowest energy that is looked at, so no onset is given. A clear window, in which it stays under 1 just above the plasmon, is looked for only where the plasmon lies under 5 eV.", "At 633 nm, by axis, ε is −0.52 + 13i along a, 1.7 + 13i along b and −1.0 + 17i along c. Depending on the polarisation, it reflects 48% along a, 45% along b and 52% along c, a contrast of 7 points.", "The absorption of a small sphere of it in water has no strong, clear peak between 0.5 and 5 eV, but rises to 140 μm² per μm³ by 5 eV. The sphere's plasmon needs ε₁ near −3.5 and a small ε₂.", "From 0.3 eV, the lowest energy that is looked at, to 1.15 eV, ε₁ is negative for one polarisation and positive for another, and that is the widest of several such stretches. But to count as hyperbolic it has to be larger in size than ε₂ in both, and no such range is 0.05 eV wide. Within that stretch it comes nearest at 0.68 eV, where ε is −6.9 + 40i along a, −8.9 + 28i along b and 13 + 27i along c."]}, "run_times": {"this_property": ["r²SCAN single point with independent-particle optics (16 atoms, 120 k-points, 60-point k-mesh for the optics, 264 bands, k·p interpolation between the k-points): 81 s on 16 vCPUs (AMD EPYC)."]}}